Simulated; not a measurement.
{"formula": "Er4OsBr4", "space_group": "C2/c", "property": "orbital make-up of the electronic states", "method": {"name": "r²SCAN+rVV10, with Löwdin's projections of the states", "program": "our DFT code", "known_error": "In our tests on 61 crystals, our DFT code and VASP agreed within 0.05 eV on a centre and 1 point on a share nine times in ten, but another choice of orbitals often changes a share by 10 to 60% of itself, and typically moves a centre by 0.1 eV, or by 0.3 for an early metal's d and 0.7 for a metal's p."}, "notes": ["Our DFT code projects the states on free atoms' orbitals, made orthogonal by Löwdin's method, and our own script averages over energy, so counts and shares are approximate.", "A shell's centre is the mean energy of the middle 80% of its filled states, over all its element's atoms, and its marks are the means around their 10% and 90% points. Its count includes its share of the bonds, so a formally empty shell has one too.", "Energies are from the valence-band top, and states are counted down to −12 eV, or −17 for Er 5d and Br 4p. A shell may have gaps between its marks, so its centre is a mean and needn't be a level. Weight in a distant band can pull a mark far out, and the centre too.", "The shares of the highest filled and the lowest empty state are means over any states that are degenerate with them. Those within 0.3 eV can differ, since a flatter band nearby can outweigh that state.", "The rest of the states lies in shells that aren't named, such as most elements' outer s, or in no orbital, as between the atoms. Most metals' empty p shells aren't projected on, so their neighbours' counts and shares take in part of that weight.", "The d shell of Er is wide enough to take in part of the neighbours' states, so its weight in the filled states can be too high.", "These states are calculated without spin–orbit coupling, which would split Br 4p and Os 5d.", "The remaining notes are on the crystal's structure and ground state.", "Er is calculated as trivalent, with its 4f electrons held in the core, so their moment and levels are left out. Its PAW file is pslibrary's, regenerated with an added f projector that was set by agreement with VASP.", "With spin–orbit coupling a gap in r²SCAN+rVV10 is usually too narrow, so it needn't be nearer the real one than the gap without.", "The ground state's values with spin–orbit coupling are our DFT code's without it, plus the changes that VASP finds in r²SCAN, since our DFT code can't add it with our PAW files that hold 4f electrons in the core."], "caution": "The crystal's structure or ground state is in some doubt; see the notes after the results.", "values": {"filled_shells": {"Er 5d": {"electrons_per_atom": 1.9, "centre_eV": -2.76, "lower_mark_eV": -6.3, "upper_mark_eV": -0.3}, "Os 5d": {"electrons_per_atom": 6.9, "centre_eV": -2.47, "lower_mark_eV": -3.1, "upper_mark_eV": -1.7}, "Br 4p": {"electrons_per_atom": 5.3, "centre_eV": -5.7, "lower_mark_eV": -6.9, "upper_mark_eV": -4.4}}, "shares_within_0.3_eV_of_the_valence_band_top_percent": {"Er 5d": 82, "Br 4p": 2, "the rest": 16}, "shares_within_0.3_eV_of_the_conduction_band_bottom_percent": {"Er 5d": 75, "Os 5d": 10, "Br 4p": 3, "the rest": 11}, "shares_of_the_highest_filled_state_percent": {"Er 5d": 84, "Br 4p": 1, "the rest": 15}, "shares_of_the_lowest_empty_state_percent": {"Er 5d": 79, "Os 5d": 7, "Br 4p": 2, "the rest": 12}}, "structure": {"cell": {"a": 12.355, "b": 12.25, "c": 6.475, "beta": 90.95}, "sites": [["Er", "8f", 0.0762, 0.1753, 0.49], ["Er", "8f", 0.1743, 0.0761, 0.0102], ["Os", "4e", 0, 0.9942, 0.25], ["Br", "8f", 0.1184, 0.3045, 0.0938], ["Br", "8f", 0.1926, 0.3884, 0.5956]], "relaxed_in": "r²SCAN+rVV10", "starting_structure": "a calculated one from the Materials Project"}, "ground_state": {"method": "r²SCAN+rVV10", "program": "our DFT code", "energy_above_hull_meV_per_atom": 0, "magnetic_order_without_4f_moments": "none"}, "notes_on_the_results": {"notes": ["The remaining notes are on the crystal's structure and ground state.", "The ground state's band edges weren't searched for again with spin–orbit coupling, so its gap with that may be too wide.", "At its size, the gap in r²SCAN+rVV10 is typically 20 to 40% too narrow, by our tests, and can be under half the real one."]}, "run_times": {"this_property": ["Our DFT code, r²SCAN+rVV10 single point with density of states (18 atoms, 80 k-points, 441-point k-mesh for the density of states): 83 s on 16 vCPUs (Intel Xeon)."]}}